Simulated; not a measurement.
{"formula": "C10H14N8O2", "space_group": "P-1", "property": "Bader charges", "method": {"name": "r²SCAN+rVV10, with Bader's analysis of the density", "program": "our DFT code", "known_error": "In our tests on over 100 crystals, our DFT code's and VASP's mean charges of an element differed by 0.01 e in the median, and by about 0.3 e at most, in perchlorates, where our DFT code's match a calculation with all the electrons."}, "notes": ["Sites are numbered by element in the order of the structure's list, and are given only where an element's atoms differ by 0.05 e or more.", "A Bader charge is not an oxidation state: in a salt it's usually smaller, and in an alloy it also counts how the atoms share the space.", "Our own script averages the atoms' charges, and gives any maximum of the density on a bond between two like atoms of a non-metal or metalloid to those atoms."], "caution": "The crystal's structure or ground state is in some doubt; see the notes after the results.", "structure": {"cell": {"a": 5.927, "b": 7.199, "c": 7.406, "alpha": 103.78, "beta": 107.81, "gamma": 97.53}, "sites": [["C", "2i", 0.0346, 0.1679, 0.257], ["C", "2i", 0.0564, 0.7375, 0.4052], ["C", "2i", 0.1152, 0.6767, 0.2223], ["C", "2i", 0.1824, 0.9148, 0.7306], ["C", "2i", 0.2045, 0.2976, 0.4298], ["H", "2i", 0.074, 0.1351, 0.1213], ["H", "2i", 0.3228, 0.0204, 0.8588], ["H", "2i", 0.3815, 0.3616, 0.431], ["H", "2i", 0.3398, 0.3901, 0.0325], ["H", "2i", 0.3755, 0.7282, 0.0998], ["H", "2i", 0.4338, 0.8819, 0.3398], ["H", "2i", 0.3984, 0.5621, 0.813], ["O", "2i", 0.4678, 0.3286, 0.0947], ["N", "2i", 0.0403, 0.4712, 0.9222], ["N", "2i", 0.1598, 0.3488, 0.5981], ["N", "2i", 0.228, 0.8708, 0.5611], ["N", "2i", 0.3239, 0.7708, 0.2201]], "relaxed_in": "r²SCAN+rVV10", "starting_structure": "a measured one from the Crystallography Open Database"}, "values": {"mean_charges_e": {"C": 0.7, "H": 0.36, "O": -1.25, "N": -1.19}, "charges_of_unlike_sites_e": {"C1": 0.0, "C2": 1.15, "C3": 1.22, "C4": 0.56, "C5": 0.58, "H1": 0.1, "H2": 0.11, "H3": 0.09, "H4": 0.6, "H5": 0.51, "H6": 0.47, "H7": 0.62, "N1": -0.84, "N2": -1.29, "N3": -1.29, "N4": -1.33}, "mean_basin_volumes_Å3": {"C": 8.3, "H": 3.8, "O": 17.8, "N": 14.2}}, "ground_state": {"method": "r²SCAN+rVV10", "program": "our DFT code", "energy_above_hull_meV_per_atom": 188, "magnetic_order": "none"}, "notes_on_the_results": {"notes": ["The remaining notes are on the crystal's structure and ground state.", "Its volume ends 8% smaller than in the measured structure from which it began. The calculation leaves out thermal and zero-point expansion.", "In our tests on crystals of molecules, so narrow a gap in r²SCAN+rVV10 was typically 25 to 40% narrower than HSE06's, which may itself be too narrow."]}, "run_times": {"this_property": ["Our DFT code, r²SCAN+rVV10 single point with Bader charges (34 atoms, 160 k-points): 21 s on 16 vCPUs (AMD EPYC)."]}}